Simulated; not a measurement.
{"title": "Diffusion of Cr through CsCl-type RuSi, by Ru vacancies", "series": ["Cr in silicides, on a metal's site", "Guests in CsCl-type RuSi, on the Ru site"], "method": "Plane-wave PAW DFT in our DFT code, in a neutral periodic cell of the ideal crystal, of fixed size, at 0 K, with no zero-point energy or spin–orbit coupling. The learned potential PET-OMat-S 1.0 proposed starting structures, and gives none of the values. r²SCAN relaxed them with quicker settings: a 2×2×2 k-mesh, a smearing of 0.2 eV, coarser grids, larger cores for a host's late metals, and plane waves that fade out around 390 eV. r²SCAN's energies are single points at those structures, on a 6×6×6 mesh (interpolated from a coarser one) with that cutoff at 510 eV and a search for lower electronic and magnetic states, and are extrapolated from a smearing of 0.1 eV to none. PBEsol, RPBE and optB86b-vdW gave single points on the coarse mesh, with spin only where r²SCAN has moments and with those structures stretched to each one's own lattice, and take r²SCAN's correction for the mesh.", "search": "The potential found 7 forms and tried 40 paths between them. r²SCAN then made 8 relaxations, screened the saddles that could matter by single points, and made 3 climbing-image elastic bands, from bent starts. No saddle's vibrations were calculated. The search allows one vacancy, within 5.3 Å of the guest, and at most one host atom on a wrong site, so it leaves out clusters of vacancies. This is diffusion through the perfect lattice, while in a real film grain boundaries are often much faster.", "definitions": "The migration barrier is the highest saddle of the lowest path found on which the guest can travel without end, over the defect's lowest form. The pair has to travel as a whole, so the vacancy must also get round the guest, or leave it and come back. A binding energy is positive where the two attract. The activation energies are the highest saddle over the lone guest on its site, with and without the cost of making the vacancy, and hold at low temperature while few guests are paired. But where a vacancy costs less than the binding energy, most guests on these sites are paired in equilibrium, so the one with equilibrium vacancies counts from the pair, and equals the migration barrier. Clusters aren't allowed for. A guest that prefers another sort of site has to pay that difference too. A removed host atom goes to a reservoir at either of two limits. Each is where the host meets that pure element (hexagonal close-packed Ru; diamond-cubic Si) or, if that comes first, where the other element's vacancies cost nothing. Each method has its own limits, which are named as in r²SCAN. These are outer bounds, which ignore antisites, the host's other compounds and any that the guest would form. A relaxation volume is by how much the defect would swell a free crystal, and directions are on the conventional cell's three axes.", "known_errors": "Against measurements, the main method's activation energies with equilibrium vacancies, taken at a pure element's chemical potential or midway between the two and not at these records' narrower limits, were 51% off on average (2.25 eV, and at worst 101% too high, for Mo in MoSi₂) for 10 cases in TiC, ZrC, NbC, NiAl, MoSi₂, TiSi₂, CoSi₂ and TiN, and 9 were too high. That misses our mark for the values. The other functionals erred alike. The cell's size and the search's limits explain a part. The rest, which wasn't tested, is probably that real samples are off stoichiometry, and diffuse by clusters of defects or along boundaries. So diffusion in a real film may be many decades faster. The barrier wasn't checked apart from the other terms. In tests, a final mesh 1.6 times as dense moved 9 barriers by 0.01 eV on average (0.4% of their size, and 0.03 eV at most), and 21 vacancies' formation energies by 0.03 eV on average (1.4% of their size, and 0.13 eV at most). Cells of twice the size moved 14 barriers by 0.09 eV on average (3.0% of their size, and 0.39 eV at most), and 12 vacancies' formation energies by 0.07 eV on average (2.3% of their size, and 0.29 eV at most). VASP in our DFT code's place moved 7 barriers by 0.01 eV on average (0.3% of their size, and 0.02 eV at most), and 4 vacancies' formation energies by 0.01 eV on average (0.3% of their size, and 0.02 eV at most). The search can miss a lower path or form. Of 53 routes that a test searched again, twice as hard and with other potentials, 4 ended with a saddle or a resting form over 0.1 eV lower, and 2 with one that much higher, by up to 23% of the barrier. Binding energies are less sure in proportion. The denser mesh moved 7 of them by 0.03 eV on average (9% of their size, and 0.06 eV at most), and the larger cells moved 10 by 0.04 eV (10%, and 0.14 eV at most).", "doubts": ["Some of these results are doubtful; see the notes after them."], "host": {"name": "CsCl-type RuSi", "structure": "CsCl type", "space_group": "Pm-3m (221)", "r²SCAN lattice constants, Å": [2.914, 2.914, 2.914], "r²SCAN bulk modulus, GPa": 279, "supercell": "108 sites, at least 12.36 Å from their images", "formation energy, eV per atom": {"r²SCAN": -0.65, "PBEsol": -0.71, "RPBE": -0.6, "optB86b-vdW": -0.59}, "r²SCAN mean Bader charges, e": {"Ru": -0.78, "Si": 0.78}, "r²SCAN chemical potentials, in eV from the pure elements'": {"Si-rich": {"Ru": -1.3, "Si": 0.0}}}, "values": {"migration barrier, eV": {"r²SCAN": 3.68, "PBEsol": 3.59, "RPBE": 3.22, "optB86b-vdW": 3.39}, "vacancy's formation energy, eV": {"against pure Ru": {"r²SCAN": 1.98, "PBEsol": 2.03, "RPBE": 1.86, "optB86b-vdW": 1.89}, "Ru-rich (where Si vacancies cost nothing)": {"PBEsol": 1.52, "RPBE": 1.13, "optB86b-vdW": 1.31}, "Si-rich": {"r²SCAN": 0.68, "PBEsol": 0.6, "RPBE": 0.66, "optB86b-vdW": 0.71}}, "activation energy with equilibrium vacancies, eV": {"Ru-rich (where Si vacancies cost nothing)": {"r²SCAN": 4.84, "PBEsol": 5.29, "RPBE": 4.53, "optB86b-vdW": 4.87}, "Si-rich": {"r²SCAN": 4.57, "PBEsol": 4.37, "RPBE": 4.06, "optB86b-vdW": 4.26}}, "binding energy of the lowest pair, eV": {"r²SCAN": -0.21, "PBEsol": -0.18, "RPBE": -0.18, "optB86b-vdW": -0.17}, "activation energy at a fixed concentration of vacancies, eV": {"r²SCAN": 3.89, "PBEsol": 3.77, "RPBE": 3.4, "optB86b-vdW": 3.55}, "r²SCAN binding energy of a pair 5.05 Å apart, partly with the quicker settings, eV": -0.29, "the path's highest hop that moves the guest": {"in which": "the guest moves 2.93 Å", "its top over the lowest pair, eV": {"r²SCAN": 3.02, "PBEsol": 3.34, "RPBE": 2.78, "optB86b-vdW": 3.11}}, "directions": "That barrier is for travel in all three dimensions."}, "rates": {"about": "Each is log₁₀ of a rate in s⁻¹, as ν exp(−E/kT) with that functional's energy. ν is 4.3 THz, the frequency in a sine-shaped well of the limiting hop's r²SCAN height, length and mass. That leaves out the entropy and the number of equivalent hops, which can add two or more decades, and an error of 0.1 eV is 0.75 decades at 400 °C.", "one pair's passages over the highest saddle": {"100 °C": {"r²SCAN": -37.0, "PBEsol": -35.9, "RPBE": -30.9, "optB86b-vdW": -33.1}, "400 °C": {"r²SCAN": -14.9, "PBEsol": -14.3, "RPBE": -11.5, "optB86b-vdW": -12.7}, "800 °C": {"r²SCAN": -4.6, "PBEsol": -4.2, "RPBE": -2.5, "optB86b-vdW": -3.3}}}, "the lowest form, in r²SCAN": {"form": "The guest is on a site of Ru, 0.03 Å from its centre. Empty site: Ru (4.1 Å from the guest).", "guest's nearest atoms' distances, Å": {"Si": [2.45, 2.45, 2.45, 2.45, 2.47, 2.47, 2.47, 2.47], "Ru": [2.94, 2.94, 2.94, 2.94, 2.96, 2.96]}, "guest's Bader charge, e": 0.33, "guest's Bader volume, Å³": 10.1, "guest's moment, μB": 0.0, "relaxation volume, Å³": -8.2, "atoms around the guest (x y z from it, Å)": "Si -1.43 1.42 1.39; Si -1.43 -1.42 1.39; Si 1.39 1.42 -1.43; Si 1.39 -1.42 -1.43; Si -1.43 -1.41 -1.43; Si -1.43 1.41 -1.43; Si 1.45 1.37 1.45; Si 1.45 -1.37 1.45; Ru 2.94 0.00 -0.03; Ru -0.02 0.00 2.94; Ru -0.02 -2.94 -0.02; Ru -0.02 2.94 -0.02; Ru -2.96 0.00 -0.02; Ru -0.02 0.00 -2.96"}, "the highest saddle, in r²SCAN": {"on a hop in which": "an atom of Ru moves 2.91 Å", "that atom's nearest atoms' distances, Å": {"Si": [2.3, 2.3, 2.31, 2.31]}, "guest's nearest atoms' distances, Å": {"Si": [2.42, 2.42, 2.44, 2.44, 2.5, 2.5, 2.5, 2.5], "Ru": [2.9, 2.97, 2.97, 2.97, 2.98]}, "guest's Bader charge, e": 0.32, "guest's Bader volume, Å³": 10.4, "guest's moment, μB": 0.0, "relaxation volume, Å³": -0.2, "atoms around the guest (x y z from it, Å)": "Si 1.42 1.35 1.42; Si 1.42 -1.35 1.42; Si -1.40 1.61 1.18; Si -1.40 -1.61 1.18; Si 1.45 1.41 -1.47; Si 1.45 -1.41 -1.47; Si -1.39 -1.44 -1.50; Si -1.39 1.44 -1.50; Ru -2.90 0.00 -0.01; Ru 0.04 -2.96 -0.08; Ru 0.04 2.96 -0.09; Ru 2.97 0.00 -0.07; Ru 0.03 0.00 -2.98; Ru -1.45 0.00 2.83"}, "path": {"about": "Energies here are r²SCAN's with the quicker settings, over form A, which is the lowest with the final ones. These hops can be repeated without end, and each round advances the guest by 1.68 Å along [1 1 -1] on average.", "forms": {"A": {"energy, eV": 0.0, "form": "The guest is on a site of Ru, 0.03 Å from its centre. Empty site: Ru (4.1 Å from the guest)."}, "B": {"energy, eV": 0.03, "form": "The guest is on a site of Ru, 0.01 Å from its centre. Empty site: Ru (2.9 Å from the guest)."}}, "hops": [{"from": "A", "to": "B", "in which": "an atom of Ru moves 2.91 Å"}, {"from": "B", "to": "B", "in which": "the guest moves 2.93 Å", "top, eV": 2.72}, {"from": "B", "to": "A", "in which": "an atom of Ru moves 2.91 Å"}]}, "notes_on_the_results": {"doubts": ["In r²SCAN the guest and a vacancy on the Ru sites still repel by 0.29 eV when 5.05 Å apart. If that comes from the cell's size, that site's solution, binding and activation energies are off by up to as much.", "A host atom's hop limits the path, and atoms can take wrong sites well under its top. Cycles with two host atoms on wrong sites weren't tried, so the barrier is an upper bound."]}, "run_times": ["r²SCAN relaxation of the perfect supercell, in our DFT code (108 atoms): 90 s on 16 vCPUs (Intel Xeon).", "r²SCAN single points at the full cutoff, on the fine mesh with a search for lower electronic states, and on the coarse mesh, in our DFT code, 7 runs (107 to 108 atoms): 29 to 55 s each on one H100.", "single points in PBEsol, RPBE, optB86b-vdW, in our DFT code, 4 runs (107 to 108 atoms): 10 to 36 s each on one H100.", "relaxations of a reference crystal or molecule in each functional, in our DFT code, 8 runs (2 to 8 atoms): 6 to 24 s each on 8 vCPUs (AMD EPYC).", "a search for forms and paths with the learned potential PET-OMat-S 1.0, which only proposes structures (107 atoms): 550 s on 8 vCPUs (AMD EPYC).", "a stretch of the search for the lowest path, which is many r²SCAN relaxations and elastic bands, in our DFT code (107 atoms): 191 s on one H100.", "a search for single sites' forms with the learned potential PET-OMat-S 1.0, which only proposes structures, 2 runs (107 to 108 atoms): 80 to 286 s each on 4 vCPUs (AMD EPYC, Intel Xeon).", "r²SCAN relaxations of one site, in our DFT code, 2 runs (107 to 108 atoms): 37 to 132 s each on 8 vCPUs (AMD EPYC, Intel Xeon 6975P-C)."]}